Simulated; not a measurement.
{"formula": "Li3AlN2", "space_group": "Ia-3", "property": "lattice thermal conductivity", "of": {"temperature_K": 600}, "method": {"name": "the phonons' Boltzmann equation with three-phonon, four-phonon and isotope scattering, and wave-like tunnelling between branches, on forces from r²SCAN", "program": "The DFT code, phono3py 4.13 and FourPhonon 1.3, with our own scripts for the force constants", "known_error": "In our test of r²SCAN near 300 K on 44 crystals that are bonded in three dimensions, it lay typically 13% above single crystals' measured values and 50% above polycrystals', and one in ten was off by a factor of 2."}, "notes": ["The conductivity is a mean over directions, for the perfect lattice as it is at 0 K, whether or not that survives to this temperature.", "The force constants were fitted to the forces in 30 randomly displaced supercells, with Born charges found by perturbation theory with r²SCAN.", "The strongest bonds set the cubic forces' share, which says little of a loosely held atom.", "The carriers' medians are weighted by the heat that each mode carries, and that of the free path needn't be the product of the other two. These medians follow whichever modes still carry the heat, so more scattering can raise them.", "Branches are counted from the lowest at each wavevector.", "The phonons' mesh has 125 wavevectors, and a listed mode's share of the heat is that of all its equivalent wavevectors together. The modes nearest Γ also stand for the longer waves that the mesh misses, so their shares, and those of the lowest frequencies, depend on the mesh.", "Tunnelling between branches is in the conductivity, and is left out of the shares of the heat and of the medians.", "An element's sites are numbered in the order in which the structure lists them.", "Wavevectors q are in the reciprocal axes of the conventional cell.", "The remaining notes are on the crystal's structure and ground state.", "The gap in r²SCAN is typically 20 to 30% too narrow, by our tests."], "values": {"conductivity_W_per_m_K": 6.2, "isotopically_pure_conductivity_W_per_m_K": 6.3, "conductivity_in_100_nm_grains_W_per_m_K": 5.4, "frequency_below_which_heat_is_carried_in_100_nm_grains_cm-1": {"50%": 144, "90%": 369}, "percent_of_heat_by_the_lowest_three_branches_in_100_nm_grains": 69, "lattice_thermal_diffusivity_mm2_per_s": 1.5, "isochoric_heat_capacity_MJ_per_m3_K": 4.23, "heat_carriers": {"median_free_path_nm": 17, "median_speed_km_per_s": 6.2, "median_lifetime_ps": 2.3, "percent_of_heat_capacity_that_carries_half_the_heat": 0.52}, "frequency_below_which_heat_is_carried_cm-1": {"50%": 119, "90%": 355}, "percent_of_heat_by_frequency_cm-1": {"0 to 100": 27, "100 to 150": 33, "150 to 200": 17, "200 to 250": 7, "250 to 300": 2, "300 to 350": 3, "350 to 400": 5, "400 to 450": 1, "over 450": 4}, "percent_of_heat_by_branch": {"1": 20, "2": 32, "3": 22, "4": 4, "5": 2, "6": 2, "7 to 144": 18}, "modes_that_carry_the_most_heat": [{"branch": 2, "at": "q = (1/5, 1/5, 0)", "equivalent_wavevectors": 12, "frequency_cm-1": 74, "speed_km_per_s": 7.3, "lifetime_ps": 7.3, "percent_of_heat": 15.3}, {"branch": 3, "at": "q = (1/5, 1/5, 0)", "equivalent_wavevectors": 12, "frequency_cm-1": 101, "speed_km_per_s": 9.8, "lifetime_ps": 3.0, "percent_of_heat": 11.4}, {"branch": 1, "at": "q = (1/5, 1/5, 0)", "equivalent_wavevectors": 12, "frequency_cm-1": 63, "speed_km_per_s": 6.2, "lifetime_ps": 5.5, "percent_of_heat": 8.2}, {"branch": 2, "at": "q = (2/5, 1/5, 1/5)", "equivalent_wavevectors": 24, "frequency_cm-1": 120, "speed_km_per_s": 6.7, "lifetime_ps": 2.6, "percent_of_heat": 6.9}, {"branch": 1, "at": "q = (2/5, 1/5, 1/5)", "equivalent_wavevectors": 24, "frequency_cm-1": 113, "speed_km_per_s": 6.2, "lifetime_ps": 2.4, "percent_of_heat": 5.3}, {"branch": 3, "at": "q = (2/5, 1/5, 1/5)", "equivalent_wavevectors": 24, "frequency_cm-1": 170, "speed_km_per_s": 8.3, "lifetime_ps": 1.2, "percent_of_heat": 4.7}, {"branch": 2, "at": "q = (2/5, 2/5, 0)", "equivalent_wavevectors": 12, "frequency_cm-1": 145, "speed_km_per_s": 6.7, "lifetime_ps": 3.2, "percent_of_heat": 3.9}, {"branch": 3, "at": "q = (2/5, 0, 0)", "equivalent_wavevectors": 6, "frequency_cm-1": 151, "speed_km_per_s": 9.8, "lifetime_ps": 2.1, "percent_of_heat": 3.2}], "heat_capacity_weighted_anharmonic_linewidth_percent_of_frequency": 3.1, "cubic_forces_at_classical_thermal_displacements_percent_of_harmonic": 22, "four_phonon_percent_of_heat_carrying_phonons_scattering": 7, "tunnelling_percent_of_conductivity": 30}, "structure": {"cell": {"a": 9.425}, "sites": [["Li", "48e", 0.1112, 0.1515, 0.3757], ["Al", "16c", 0.1154, 0.1154, 0.1154], ["N", "8a", 0, 0, 0], ["N", "24d", 0.217, 0, 0.25]], "relaxed_in": "r²SCAN", "starting_structure": "a measured one from the Crystallography Open Database"}, "ground_state": {"method": "r²SCAN", "program": "dft", "energy_above_hull_meV_per_atom": 0, "magnetic_order": "none"}, "notes_on_the_results": {"notes": ["The conductivity would be 6% higher without four-phonon scattering, and 1% higher in the relaxation-time approximation.", "Our own correction for the longest sound waves, which phono3py's mesh samples poorly, gives 13% of the conductivity.", "The grains' walls are taken to scatter every phonon. The conductivity in grains includes 1.9 W/(m K) of tunnelling, which was calculated again with the walls' scattering added to the modes' widths.", "Tunnelling isn't calculated again for the mean values without four-phonon scattering and with one isotope of each element, but is held at 1.9 W/(m K).", "By the fitted force constants, the lowest optical mode at Γ is 205 cm⁻¹, with 57% of its kinetic energy on Li, 32% on Al and 11% on N; and the lowest mode of the waves that double the cell, at N, is 149 cm⁻¹, moving the atoms mostly across the wavevector, with 37% of its kinetic energy on Al, 32% on N (23% on N2) and 31% on Li. A mode can be low because its atoms are heavy, so these shares needn't show which atom is held most loosely.", "A separate calculation of its harmonic spectrum, by frozen waves, found no imaginary mode at its own wavevectors."]}, "run_times": {"this_property": ["Drawing of randomly displaced supercells: 5 s on 4 vCPUs (AMD EPYC).", "r²SCAN single point, 34 runs: from 8 s (144 atoms, 4 k-points) to 50 s (240 atoms, 2×2×2 k-mesh) on 16 vCPUs (AMD EPYC), summing to 8.1 min.", "r²SCAN DFPT permittivity and Born charges with their ground state (48 atoms, 3×3×3 k-mesh, further k-points of its own for the field's response): 13 s on 16 vCPUs (AMD EPYC).", "phono3py and FourPhonon, phonon Boltzmann transport with three-phonon scattering and randomly sampled four-phonon processes, after a fit of force constants to given forces (48 atoms, 125 three-phonon q-points): 5.7 min on 16 vCPUs (AMD EPYC).", "Together these used 3.7 vCPU-hours."]}}